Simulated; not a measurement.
{"formula": "GdCuPb", "space_group": "P6_3mc", "property": "magnetic moments under pressure", "method": {"name": "r²SCAN, from cells of slightly less and more volume with the shape and atoms relaxed, at 0 K", "program": "dft", "known_error": "In our tests of r²SCAN on three strongly magnetic metals, the net moment's fall with pressure was within 12% of the measured one in two of them, but three times too small in YFe₂, and in 29 crystals whose d ln m/d ln V was 1 or more, another meta-GGA found no magnetic order in half, and typically differed by a factor of two in the rest."}, "notes": ["The values leave out spin–orbit coupling.", "The remaining notes are on the crystal's structure and ground state.", "r²SCAN can choose the wrong magnetic order in a metal."], "caution": "The crystal's structure or ground state is in some doubt; see the notes after the results.", "structure": {"cell": {"a": 4.608, "c": 7.45}, "sites": [["Gd", "2a", 0, 0, 0], ["Cu", "2b", "1/3", "2/3", 0.1755], ["Pb", "2b", "1/3", "2/3", 0.7694]], "relaxed_in": "r²SCAN", "starting_structure": "a calculated one from the Open Quantum Materials Database"}, "values": {"log_moment_slope_with_log_volume": 0.01, "hydrostatic_bulk_modulus_GPa": 73.8}, "ground_state": {"method": "r²SCAN", "program": "dft", "energy_above_hull_meV_per_atom": 19, "magnetic_order": "antiferromagnetic"}, "notes_on_the_results": {"notes": ["With 2% less and more volume (steps of 0.02 in ln V), and the shape and atoms relaxed, in the same magnetic order, the pressure changes by +1.54 and −1.41 GPa, which is a bulk modulus of 73.8 GPa. Each 1% of volume changes a by 0.27% and c by 0.47%.", "The integral of the spin density's size, which is 2.49 μB per atom, changes by −0.02% when squeezed and by +0.03% when stretched, so d ln m/d ln V is 0.01.", "The remaining notes are on the crystal's structure and ground state.", "The crystal lies 19 meV per atom above another structure of this formula, one built by analogy with a form of GdAuPb, in space group F-43m.", "A non-collinear magnetic order, of which none was calculated, is likely to be lower."]}, "run_times": {"this_property": ["r²SCAN relaxation in a fixed cell, 6 runs (12 atoms, 320 k-points, spin-polarised): from 31 s (1 step) to 80 s (3 steps) on 16 vCPUs (AMD EPYC), summing to 6.0 min."]}}